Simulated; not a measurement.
{"formula": "BaPr2MnS5", "space_group": "I4/mcm", "property": "lattice thermal conductivity", "of": {"temperature_K": 600}, "method": {"name": "the phonons' Boltzmann equation with three-phonon, four-phonon and isotope scattering but none by spins, and wave-like tunnelling between branches, on forces from r²SCAN", "program": "Our DFT code, phono3py 4.13 and FourPhonon 1.3, with our own scripts for the force constants", "known_error": "In our tests near 300 K, some in PBEsol, crystals that were too anharmonic for this method or had imaginary modes came out at 0.3 to 4 times the measured value."}, "notes": ["The forces are those of the antiferromagnetic state that was calculated, at 0 K. Heat that the spins carry is left out, and so is their scattering of phonons. That scattering would lower the lattice's part, above all where the spins are disordered. In our test at 300 K, MnF₂, MnO and MnTe, and NiO and Fe₂O₃ with a U, came out at 0.7 to 1.4 times their measured conductivities, but Cr₂O₃ at 3.4 times.", "An element's sites are numbered in the order in which the structure lists them.", "Wavevectors q are in the reciprocal axes of the conventional cell.", "Our tests of these vibrations against measurement had no crystal with a partly filled 4f shell in the core.", "The remaining notes are on the crystal's structure and ground state.", "Pr is calculated as trivalent, with its 4f electrons held in the core, so their moment and levels are left out. Its PAW file is pslibrary's, regenerated with an added f projector that was set by agreement with VASP.", "r²SCAN can choose the wrong magnetic order, or give one to a crystal that really has none."], "caution": "Some of these results are doubtful; see the notes after them.", "structure": {"cell": {"a": 7.963, "c": 13.801}, "sites": [["Ba", "4a", 0, 0, 0.25], ["Pr", "8h", 0.1618, 0.6618, 0], ["Mn", "4b", 0, 0.5, 0.25], ["S", "4c", 0, 0, 0], ["S", "16l", 0.1508, 0.6508, 0.3659]], "relaxed_in": "r²SCAN", "starting_structure": "a measured one from the Crystallography Open Database"}, "values": {"conductivity_W_per_m_K": null}, "ground_state": {"method": "r²SCAN", "program": "our DFT code", "energy_above_hull_meV_per_atom": 0, "magnetic_order_without_4f_moments": "antiferromagnetic"}, "notes_on_the_results": {"notes": ["The conductivity isn't settled, since at 600 K the calculated widths of its phonons are on average 8.9% of their frequencies, and we trust this perturbation theory only up to 8%. The fitted force constants give no imaginary phonon.", "The solution itself came to 0.74 W/(m K), as a mean over directions. That and the figures below may be far off, and count as no values. In our tests, crystals that were too anharmonic mostly came out at 0.4 to 0.9 times their measured conductivities, but CuI at 4 times. The force constants were fitted to the forces in 66 randomly displaced supercells, with Born charges found by perturbation theory in our DFT code with PBEsol+U, on the crystal as relaxed in that, with a U of 3.9 eV on Mn.", "By direction, the solution came to 0.77 W/(m K) in the plane of a and b, and 0.68 along c.", "The heat capacity is 1.67 MJ/(m³ K). In displacements as large as classical thermal motion's, the cubic forces are 26% of the harmonic ones. The strongest bonds set that figure, which says little of a loosely held atom. Over all the modes, most of which carry little heat, the phonons' widths are on average 8.9% of their frequencies. Four-phonon collisions make 17% of the scattering of those that carry the heat.", "Half of the heat is carried by phonons below 40 cm⁻¹, and nine tenths below 145, in a spectrum that reaches 401 and whose widest gap runs from 258 to 336. Half is carried by free paths of over 7.0 nm, in modes that hold 0.60% of the heat capacity. Half is carried by phonons that are faster than 2.3 km/s, and half by those that live longer than 3.0 ps. These medians follow whichever modes still carry the heat, so more scattering can raise them.", "By frequency, in steps of 25 cm⁻¹ from zero, the shares of the heat are 24, 41, 9, 9, 5, 3, 3, 2 and 1%, with 4% above 225. By branch, counted from the lowest at each wavevector, the first 6 carry 20, 27, 24, 1, 0 and 1%, and the other 48 together 28%.", "These are the 8 modes with the largest shares of the heat on this mesh of 490 wavevectors, each with its number of equivalent wavevectors, its frequency, speed and lifetime, and their joint share: branch 3 at q = (1/7, 0, 0), ×4, 27 cm⁻¹, 4.4 km/s, 9.3 ps, 6.3%; branch 2 at q = (1/7, 0, 0), ×4, 17 cm⁻¹, 2.8 km/s, 22 ps, 5.7%; branch 1 at q = (1/7, 0, 1/5), ×8, 20 cm⁻¹, 2.5 km/s, 12 ps, 4.0%; branch 3 at q = (1/7, 0, 1/5), ×8, 34 cm⁻¹, 4.2 km/s, 4.3 ps, 4.0%; branch 3 at q = (0, 0, 1/5), ×2, 22 cm⁻¹, 4.6 km/s, 13 ps, 3.5%; branch 2 at q = (1/7, 0, 1/5), ×8, 21 cm⁻¹, 2.7 km/s, 9.0 ps, 3.4%; branch 3 at q = (1/7, 1/7, 1/5), ×8, 44 cm⁻¹, 4.1 km/s, 3.1 ps, 2.5%; branch 3 at q = (1/7, 1/7, 0), ×4, 40 cm⁻¹, 4.3 km/s, 4.8 ps, 2.5%. The modes nearest Γ also stand for the longer waves that the mesh misses, so their shares, and those of the lowest frequencies, depend on the mesh. The four-phonon rates are sampled at random, so the lifetime and share of a mode that is scattered mostly that way can be far off.", "It would be 15% higher without four-phonon scattering, the same with one isotope of each element, and the same by relaxation times. Tunnelling between modes gives 38% of it, or 0.28 W/(m K), which is left out of the shares of the heat above. Our own correction for the longest sound waves, which phono3py's mesh samples poorly, gives 9% of the conductivity. In grains of 100 nm, whose walls scatter every phonon, it is 0.68 W/(m K), or 92% as much. That includes 0.28 W/(m K) of tunnelling, which was calculated again with the walls' scattering added to the modes' widths. Of the heat in those grains, tunnelling aside, half is carried below 44 cm⁻¹ and nine tenths below 158, and the lowest three branches carry 65%. With tunnelling, the conductivity within such a grain is 0.70 W/(m K) along a, 0.70 along b and 0.63 along c. Tunnelling isn't calculated again for the mean values without four-phonon scattering and with one isotope of each element, but is held at 0.28 W/(m K).", "By the fitted force constants, the lowest optical mode at Γ is 58 cm⁻¹, moving the atoms mostly along c, with 92% of its kinetic energy on Ba; and the lowest mode of the waves that double the cell, at the zone-boundary point q = (0, 0, 1), is 45 cm⁻¹, moving the atoms mostly perpendicular to c, with 61% of its kinetic energy on Pr and 22% on S (18% on S2). A mode can be low because its atoms are heavy, so these shares needn't show which atom is held most loosely.", "At 600 K its phonons are strongly damped. Heat then also shifts their frequencies, which is left out, and can change the value by a third or more. The 4f levels of Pr, which scatter phonons and hold heat in a real crystal, are left out.", "A separate calculation of its harmonic spectrum, by frozen waves, found no imaginary mode at its own wavevectors.", "The remaining notes are on the crystal's structure and ground state.", "Without a U, the gap in r²SCAN of a compound with moments on an open d shell can be several times too narrow."]}, "run_times": {"this_property": ["Drawing of randomly displaced supercells: 1 s on 4 vCPUs (AMD EPYC).", "Our DFT code, r²SCAN single point, 70 runs (spin-polarised): from 15 s (54 atoms, 4 k-points) to 2.4 min (90 atoms, 12 k-points) on 16 vCPUs, summing to 45 min.", "Our DFT code, PBEsol+U single point, 2 runs (18 atoms, spin-polarised): 38 s (3×3×3 k-mesh) and 80 s (5×5×5 k-mesh) on 4 vCPUs (AMD EPYC).", "Our DFT code, PBEsol+U relaxation (18 atoms, 3×3×3 k-mesh, spin-polarised, 6 steps): 2.7 min on 4 vCPUs (AMD EPYC).", "Our DFT code, PBEsol+U single point with band energies, 3 runs (18 atoms, 5×5×5 k-mesh, spin-polarised): from 27 s (bands at 23 k-points) to 84 s (bands at 41 k-points) on 16 vCPUs, summing to 2.4 min.", "Our DFT code, PBEsol+U DFPT permittivity and Born charges with their ground state (18 atoms, 75 k-points, 144-point k-mesh for the field's response in a reduced basis, spin-polarised): 8.2 min on 16 vCPUs (AMD EPYC).", "phono3py and FourPhonon, phonon Boltzmann transport with three-phonon scattering and randomly sampled four-phonon processes, after a fit of force constants to given forces (18 atoms, 490 three-phonon q-points): 3.9 min on 16 vCPUs (AMD EPYC).", "Together these used 16 vCPU-hours."]}}